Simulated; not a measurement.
{"formula": "Sc2Ni3Ru", "space_group": "P6_3/mmc", "property": "orbital make-up of the electronic states", "method": {"name": "r²SCAN, with Löwdin's projections of the states", "program": "our DFT code", "known_error": "In our tests on 61 crystals, our DFT code and VASP agreed within 0.05 eV on a centre and 1 point on a share nine times in ten, but another choice of orbitals often changes a share by 10 to 60% of itself, and typically moves a centre by 0.1 eV, or by 0.3 for an early metal's d and 0.7 for a metal's p."}, "notes": ["Our DFT code projects the states on free atoms' orbitals, made orthogonal by Löwdin's method, and our own script averages over energy, so counts and shares are approximate.", "A shell's centre is the mean energy of the middle 80% of its filled states, over all its element's atoms, and its marks are the means around their 10% and 90% points. Its count includes its share of the bonds, so a formally empty shell has one too.", "Energies are from the Fermi level, and states are counted down to −12 eV, or −17 for Sc 3d. A shell may have gaps between its marks, so its centre is a mean and needn't be a level. Weight in a distant band can pull a mark far out, and the centre too.", "Densities of states are of both spins, and are converged to about 5%, except beside narrow peaks and in dips. Those at the Fermi level are averaged over about 0.1 eV, so beside a steep edge they take in its tail.", "The rest of the states lies in shells that aren't named, such as most elements' outer s, or in no orbital, as between the atoms. Most metals' empty p shells aren't projected on, so their neighbours' counts and shares take in part of that weight.", "The d shell of Sc is wide enough to take in part of the neighbours' states, so its weight in the filled states and at the Fermi level can be too high."], "caution": "The crystal's structure or ground state is in some doubt; see the notes after the results.", "structure": {"cell": {"a": 4.837, "c": 8.34}, "sites": [["Sc", "4f", "1/3", "2/3", 0.0674], ["Ni", "6h", 0.8312, 0.6624, 0.25], ["Ru", "2a", 0, 0, 0]], "relaxed_in": "r²SCAN", "starting_structure": "a calculated one from the Alexandria database"}, "values": {"filled_shells": {"Sc 3d": {"electrons_per_atom": 1.9, "centre_eV": -2.31, "lower_mark_eV": -4.3, "upper_mark_eV": -0.5}, "Ni 3d": {"electrons_per_atom": 8.8, "centre_eV": -2.15, "lower_mark_eV": -3.6, "upper_mark_eV": -0.7}, "Ru 4d": {"electrons_per_atom": 7.6, "centre_eV": -2.59, "lower_mark_eV": -4.3, "upper_mark_eV": -0.6}}, "states_at_the_fermi_level_per_eV_per_atom": 1.08, "mean_states_per_eV_per_atom_in_ranges_from_the_fermi_level": {"−1.5 to 0 eV": 1.33, "−0.3 to 0 eV": 1.0, "0 to 0.3 eV": 0.8, "0 to 1.5 eV": 0.88}, "shares_at_the_fermi_level_percent": {"Ni 3d": 49, "Sc 3d": 19, "Ru 4d": 19, "the rest": 13}, "states_at_the_fermi_level_per_eV_per_atom_of_its_element": {"Sc 3d": 0.62, "Ni 3d": 1.06, "Ru 4d": 1.24}}, "ground_state": {"method": "r²SCAN", "program": "our DFT code", "energy_above_hull_meV_per_atom": 5, "magnetic_order": "ferromagnetic", "kind_of_order_is_decided_in_this_method": false}, "notes_on_the_results": {"notes": ["Within 1.5 eV of the Fermi level the density of states, per eV and atom and averaged over about 0.1 eV, is highest (1.96) at −1.20 eV. Within 1.5 eV of the Fermi level it is lowest (0.40) at +0.45 eV.", "The remaining notes are on the crystal's structure and ground state.", "The magnetic order is undecided, since the lowest states are too close to rank with confidence. DFT often gives a metal weak moments that the real one lacks, so this one's may not be real."]}, "run_times": {"this_property": ["Our DFT code, r²SCAN single point with density of states (12 atoms, 405 k-points, 2,048-point k-mesh for the density of states, spin-polarised): 52 s on 16 vCPUs (AMD EPYC)."]}}